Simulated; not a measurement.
{"material": "amorphous SiO₂/largely crystalline HfO₂ with an oxide layer of 75% Mg and 25% Ta", "family": "dipole layers between amorphous silica and largely crystalline hafnia", "design": {"dopant": "Mg", "codopant": "Ta", "share": 25}, "added_cations_1e14_per_cm2": {"Mg": 5.44, "Ta": 1.81}, "method": "Learned potentials made this structure. NEP89 quenched the two films, and PET-MAD relaxed them, and then, with every mass set to 25 u, melted the middle of the stack at 5000 K, held it at 3200 K for 4.5 ps, cooled it to 1400 K in 9 ps and then to 100 K, and relaxed it. r²SCAN at 500 eV (PAW, Γ point, dipole correction) then relaxed it for up to 12 steps, towards 0.12 eV/Å. Atoms tagged 0 stayed where the potentials put them, and those tagged 2 moved as one body. The undoped stacks' and crystalline oxides' values were calculated beforehand in the DFT code, with the same PAW files. A threshold shift is the vacuum step of a blank, which is the same stack with a layer of HfO₂, less this stack's.", "check_against_measurements": "This method missed its check: for six elements, differences between mean shifts were 0.32 V off, where 0.25 was allowed and predicting no change gives 0.44. That supports a large change's direction, and not its size. The other quantities are unchecked.", "limits": "There is no silicon channel, gate metal or fixed charge, and the layer was put at the interface by hand. The potentials have no explicit long-range electrostatics. PET-MAD's energies favour large dipoles more than r²SCAN's do, so it probably exaggerates differences between layers. The slab's free faces can set its gap. The melt's height is fixed by an assumed volume for each oxide, which the added thickness mostly repeats.", "note": "This is one small glass. Its step scatters from glass to glass by 0.6 to 1.2 V, depending on the layer, so only the mean of many is a prediction. A state's shares are as the DFT code divides it among the atoms, and another division would give other shares.", "zero_of_the_shifts": "The blank only adds HfO₂ to HfO₂, which should shift nothing, yet its vacuum step lies 0.26 ± 0.05 V from that of the stack with no layer, for an unknown cause. So the zero of these shifts is unsure by about that much, and those from the blank were mostly more negative than the measured ones.", "threshold_shift_of_all_cells_V": {"mean": -0.267, "standard_error": 0.081, "cells": 128, "mean_from_the_stack_with_no_layer": -0.003}, "r2SCAN": {"vacuum_step_hafnia_less_silica_eV": 0.366, "slab_gap_eV": 3.429, "highest_filled_state_shares": {"O": 0.95, "Si": 0.0, "Hf": 0.05, "Mg": 0.0, "Ta": 0.0}, "lowest_empty_state_shares": {"O": 0.4, "Si": 0.02, "Hf": 0.15, "Mg": 0.03, "Ta": 0.39}, "threshold_shift_V": -1.936, "largest_force_left_eV_per_angstrom": 0.112, "dopants": {"Mg": {"effective_coordination_number": 4.18, "oxygen_bond_angstrom": 2.016, "share_of_its_oxygens_on_Si": 0.38, "share_of_its_oxygens_on_Hf": 0.76}, "Ta": {"effective_coordination_number": 4.84, "oxygen_bond_angstrom": 1.936, "share_of_its_oxygens_on_Si": 0.1, "share_of_its_oxygens_on_Hf": 0.9}}, "Si_O_Si_bridges": 43, "oxygens_on_one_Si": 10, "O_O_bonds": 0}, "structure_from_the_learned_potentials": {"cell_angstrom": [10.5, 10.5, 29.0], "elements": "O Si Si O O Si Si O O Si O O O O O O Si Si O O O O O Si O O O O O Si O O Si Si Si O O O O O Si O Si O O Si O Si O O O O O O Si Si Si O Si O Si O O O O O Si Si Si O O O O O O O Hf O O Hf Hf O Hf O Hf O O Hf O O O Hf O O Hf O Hf O O Hf O O O O Hf O O O Hf Hf O O O Hf O Hf O Hf O O O Hf O Hf O Hf O O O Hf O O Hf O O Hf O Hf O O O Hf O O O Mg Ta Mg O O O Mg O Mg Mg O O O Ta O O O Mg", "tags": "0111011010010010000011001111000001011000110100110100011000110100110110001221211212112121121222211112112222122112222121112112211212111221221121221111111111111111111", "positions_angstrom": [[3.617, 1.126, 7.626], [10.015, 2.833, 11.157], [7.19, 1.996, 11.312], [7.63, 0.781, 10.218], [2.63, 7.328, 5.799], [1.693, 6.374, 12.452], [2.095, 1.497, 11.614], [6.095, 4.151, 6.036], [10.006, 8.846, 11.379], [1.507, 3.139, 6.422], [9.418, 0.23, 6.253], [1.82, 8.34, 10.13], [2.141, 4.634, 6.183], [0.182, 6.115, 6.245], [6.249, 2.928, 10.392], [10.441, 2.784, 6.09], [6.279, 2.517, 6.227], [1.749, 6.162, 6.575], [7.219, 9.412, 7.105], [8.988, 1.961, 8.176], [3.063, 0.358, 16.451], [7.51, 9.046, 12.099], [2.459, 2.173, 5.525], [8.832, 9.543, 7.206], [9.765, 4.208, 10.34], [4.648, 8.811, 11.13], [8.568, 6.647, 11.143], [5.555, 6.292, 11.156], [9.32, 8.074, 6.81], [2.61, 7.685, 8.895], [4.846, 8.746, 6.566], [6.202, 2.205, 7.826], [6.778, 5.261, 7.027], [8.745, 8.02, 12.016], [9.443, 6.507, 7.181], [10.165, 1.463, 10.286], [6.318, 1.195, 12.402], [1.699, 2.822, 8.017], [9.465, 6.393, 8.813], [7.808, 2.2, 5.775], [1.115, 8.952, 11.434], [1.623, 8.026, 12.69], [3.26, 8.761, 6.343], [0.932, 2.66, 11.968], [5.09, 1.649, 5.51], [9.194, 1.832, 6.551], [2.78, 1.745, 10.163], [4.663, 5.624, 12.388], [9.324, 9.931, 8.704], [0.595, 6.112, 11.254], [3.969, 6.852, 9.209], [2.619, 8.9, 7.82], [6.53, 4.688, 8.527], [3.09, 5.823, 11.895], [8.315, 7.641, 14.991], [3.077, 2.262, 8.653], [6.088, 8.315, 7.472], [6.265, 6.781, 6.982], [9.75, 5.85, 10.344], [1.518, 10.482, 11.691], [3.602, 1.123, 5.995], [4.804, 6.576, 13.709], [8.343, 5.433, 6.682], [1.749, 6.509, 8.183], [9.097, 7.519, 13.532], [4.784, 9.964, 14.207], [5.746, 3.326, 8.904], [9.032, 0.866, 9.338], [5.018, 7.534, 10.264], [5.972, 8.356, 9.105], [3.092, 10.142, 5.492], [4.138, 3.494, 8.753], [10.034, 3.39, 15.283], [0.285, 7.889, 21.484], [0.334, 9.641, 23.439], [4.447, 10.123, 18.527], [1.7, 9.639, 21.964], [6.837, 7.792, 17.926], [0.199, 5.837, 16.139], [6.949, 2.632, 21.982], [0.813, 7.65, 15.382], [5.537, 0.887, 21.494], [8.139, 7.961, 19.322], [4.424, 5.299, 18.947], [9.54, 4.383, 23.074], [3.229, 7.796, 19.046], [8.392, 9.636, 23.504], [0.964, 7.835, 19.285], [6.948, 8.484, 14.839], [8.06, 4.382, 21.696], [6.942, 9.671, 19.898], [6.949, 6.133, 21.982], [3.135, 9.637, 23.498], [8.394, 6.136, 23.504], [1.7, 2.638, 21.961], [8.01, 6.116, 15.482], [10.22, 1.252, 15.4], [4.595, 7.688, 16.837], [6.909, 1.245, 17.741], [6.952, 9.634, 21.978], [1.603, 9.763, 19.776], [9.687, 9.351, 19.126], [5.579, 2.632, 23.455], [5.533, 4.382, 21.496], [1.698, 6.139, 21.964], [2.815, 7.889, 21.68], [9.754, 6.748, 19.216], [8.063, 7.884, 21.691], [9.539, 7.885, 23.074], [5.207, 7.112, 18.976], [1.955, 2.23, 15.142], [5.534, 7.878, 21.495], [8.393, 2.632, 23.508], [9.541, 0.886, 23.073], [5.579, 6.131, 23.455], [2.755, 0.131, 14.473], [0.283, 4.388, 21.483], [0.079, 0.602, 19.251], [1.665, 2.919, 19.758], [2.437, 4.113, 17.086], [0.336, 2.638, 23.44], [4.899, 8.086, 14.891], [6.559, 2.629, 19.904], [4.282, 4.386, 23.076], [5.578, 9.635, 23.445], [3.214, 8.998, 17.453], [1.662, 5.772, 19.651], [2.817, 0.887, 21.678], [9.495, 8.324, 15.842], [4.282, 7.885, 23.076], [6.903, 6.375, 19.935], [4.99, 2.234, 15.284], [7.861, 2.866, 18.509], [2.813, 4.391, 21.68], [0.335, 6.136, 23.441], [5.779, 0.713, 19.354], [0.288, 0.892, 21.482], [4.283, 0.885, 23.075], [5.01, 4.124, 12.686], [9.309, 2.105, 19.491], [8.066, 0.885, 21.688], [3.484, 2.31, 16.553], [3.136, 2.638, 23.491], [3.136, 6.139, 23.496], [7.584, 3.503, 16.47], [6.26, 9.82, 10.84], [9.068, 4.726, 16.259], [10.344, 4.862, 19.643], [0.064, 0.986, 17.267], [4.026, 2.601, 18.473], [0.788, 10.26, 14.557], [6.84, 1.806, 15.867], [8.287, 0.863, 14.889], [6.997, 10.206, 13.734], [4.858, 2.373, 13.289], [1.28, 8.174, 17.286], [8.564, 2.622, 11.924], [9.233, 4.433, 18.109], [2.899, 4.17, 18.944], [2.779, 8.565, 15.183], [3.175, 1.456, 12.821], [1.41, 5.9, 13.98], [1.354, 4.29, 15.269]]}, "structure_after_r2SCAN": {"cell_angstrom": [10.5, 10.5, 29.0], "elements": "O Si Si O O Si Si O O Si O O O O O O Si Si O O O O O Si O O O O O Si O O Si Si Si O O O O O Si O Si O O Si O Si O O O O O O Si Si Si O Si O Si O O O O O Si Si Si O O O O O O O Hf O O Hf Hf O Hf O Hf O O Hf O O O Hf O O Hf O Hf O O Hf O O O O Hf O O O Hf Hf O O O Hf O Hf O Hf O O O Hf O Hf O Hf O O O Hf O O Hf O O Hf O Hf O O O Hf O O O Mg Ta Mg O O O Mg O Mg Mg O O O Ta O O O Mg", "tags": "0111011010010010000011001111000001011000110100110100011000110100110110001221211212112121121222211112112222122112222121112112211212111221221121221111111111111111111", "positions_angstrom": [[3.617, 1.126, 7.626], [10.016, 2.833, 11.145], [7.195, 1.994, 11.297], [7.626, 0.781, 10.208], [2.63, 7.328, 5.799], [1.72, 6.374, 12.41], [2.096, 1.492, 11.598], [6.095, 4.151, 6.036], [9.991, 8.861, 11.359], [1.507, 3.139, 6.422], [9.418, 0.23, 6.253], [1.792, 8.352, 10.098], [2.141, 4.634, 6.183], [0.182, 6.115, 6.245], [6.251, 2.921, 10.381], [10.441, 2.784, 6.09], [6.279, 2.517, 6.227], [1.749, 6.162, 6.575], [7.219, 9.412, 7.105], [8.988, 1.961, 8.176], [3.063, 0.353, 16.396], [7.492, 9.039, 12.082], [2.459, 2.173, 5.525], [8.832, 9.543, 7.206], [9.754, 4.209, 10.334], [4.594, 8.812, 11.108], [8.584, 6.649, 11.15], [5.589, 6.312, 11.136], [9.32, 8.074, 6.81], [2.61, 7.685, 8.895], [4.846, 8.746, 6.566], [6.202, 2.205, 7.826], [6.778, 5.261, 7.027], [8.741, 8.032, 12.014], [9.443, 6.507, 7.181], [10.161, 1.465, 10.273], [6.304, 1.171, 12.355], [1.699, 2.822, 8.017], [9.465, 6.393, 8.813], [7.808, 2.2, 5.775], [1.099, 8.956, 11.414], [1.627, 8.022, 12.645], [3.26, 8.761, 6.343], [0.94, 2.664, 11.936], [5.09, 1.649, 5.51], [9.194, 1.832, 6.551], [2.787, 1.722, 10.145], [4.684, 5.627, 12.351], [9.324, 9.931, 8.704], [0.62, 6.104, 11.214], [3.969, 6.852, 9.209], [2.619, 8.9, 7.82], [6.53, 4.688, 8.527], [3.124, 5.857, 11.833], [8.329, 7.648, 14.994], [3.077, 2.262, 8.653], [6.088, 8.315, 7.472], [6.265, 6.781, 6.982], [9.754, 5.853, 10.346], [1.499, 10.488, 11.658], [3.602, 1.123, 5.995], [4.838, 6.548, 13.681], [8.343, 5.433, 6.682], [1.749, 6.509, 8.183], [9.117, 7.561, 13.525], [4.818, 9.96, 14.142], [5.746, 3.326, 8.904], [9.022, 0.862, 9.34], [5.024, 7.544, 10.255], [5.972, 8.356, 9.105], [3.092, 10.142, 5.492], [4.138, 3.494, 8.753], [10.047, 3.382, 15.185], [0.351, 7.878, 21.402], [0.4, 9.629, 23.357], [4.492, 10.17, 18.453], [1.766, 9.628, 21.882], [6.944, 7.747, 17.799], [0.218, 5.837, 16.06], [7.014, 2.621, 21.901], [0.827, 7.656, 15.37], [5.603, 0.876, 21.412], [8.202, 7.944, 19.23], [4.478, 5.306, 18.794], [9.606, 4.372, 22.993], [3.314, 7.794, 18.994], [8.458, 9.625, 23.422], [1.014, 7.815, 19.241], [6.96, 8.485, 14.817], [8.126, 4.371, 21.614], [6.988, 9.636, 19.806], [7.014, 6.122, 21.9], [3.201, 9.626, 23.417], [8.46, 6.125, 23.422], [1.765, 2.627, 21.88], [8.023, 6.113, 15.425], [10.245, 1.25, 15.337], [4.651, 7.741, 16.781], [7.001, 1.22, 17.671], [7.018, 9.623, 21.896], [1.683, 9.76, 19.668], [9.742, 9.35, 19.092], [5.644, 2.621, 23.373], [5.599, 4.37, 21.414], [1.764, 6.128, 21.882], [2.88, 7.878, 21.598], [9.821, 6.724, 19.131], [8.129, 7.873, 21.609], [9.604, 7.874, 22.992], [5.288, 7.097, 18.865], [1.956, 2.211, 15.076], [5.6, 7.866, 21.414], [8.459, 2.621, 23.426], [9.607, 0.874, 22.991], [5.645, 6.119, 23.373], [2.768, 0.106, 14.436], [0.349, 4.376, 21.401], [0.132, 0.59, 19.201], [1.728, 2.912, 19.672], [2.445, 4.102, 17.021], [0.402, 2.627, 23.358], [4.908, 8.087, 14.841], [6.628, 2.615, 19.819], [4.348, 4.375, 22.995], [5.644, 9.623, 23.364], [3.255, 9.017, 17.445], [1.73, 5.763, 19.564], [2.883, 0.875, 21.596], [9.512, 8.333, 15.838], [4.348, 7.874, 22.995], [6.952, 6.375, 19.845], [4.997, 2.218, 15.239], [7.926, 2.846, 18.433], [2.879, 4.38, 21.598], [0.4, 6.125, 23.359], [5.86, 0.698, 19.286], [0.354, 0.881, 21.4], [4.349, 0.874, 22.993], [5.008, 4.114, 12.614], [9.375, 2.106, 19.428], [8.131, 0.873, 21.606], [3.488, 2.299, 16.498], [3.202, 2.626, 23.409], [3.202, 6.128, 23.414], [7.594, 3.513, 16.397], [6.174, 9.892, 10.963], [9.085, 4.711, 16.18], [10.414, 4.833, 19.556], [0.081, 0.994, 17.194], [4.087, 2.612, 18.38], [0.798, 10.247, 14.502], [6.862, 1.815, 15.822], [8.302, 0.879, 14.813], [7.015, 10.198, 13.752], [4.853, 2.374, 13.267], [1.326, 8.16, 17.234], [8.564, 2.619, 11.909], [9.311, 4.401, 18.012], [2.955, 4.171, 18.867], [2.807, 8.558, 15.11], [3.189, 1.449, 12.777], [1.451, 5.868, 13.915], [1.367, 4.278, 15.211]]}, "run_times": ["melt and quench of 2 cells with the learned potential PET-MAD, 64 runs (163 atoms): 2,509 to 5,820 s each on 4 vCPUs (AMD EPYC, Intel Xeon).", "r²SCAN relaxation, 128 runs (163 atoms): 96 to 949 s each on 16 vCPUs (AMD EPYC, Intel Xeon).", "HSE06 single point, 4 runs (163 atoms): 372 to 1,101 s each on 16 vCPUs (AMD EPYC, Intel Xeon)."]}